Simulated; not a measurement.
{"material": "β-Al₀.₂₅Ga₁.₇₅O₃/β-Al₀.₅In₀.₂₅Ga₁.₂₅O₃ on β-Al₀.₅In₀.₂₅Ga₁.₂₅O₃(010)", "family": "junctions of β-Ga₂O₃'s alloys", "design": {"substrate": "beta-Al0.5In0.25Ga1.25O3", "face": "010", "first": "beta-Al0.25Ga1.75O3", "second": "beta-Al0.5In0.25Ga1.25O3"}, "junction": "β-Al₀.₂₅Ga₁.₇₅O₃/β-Al₀.₅In₀.₂₅Ga₁.₂₅O₃ on β-Al₀.₅In₀.₂₅Ga₁.₂₅O₃(010)", "structure": "β-gallia", "substrate": "β-Al₀.₅In₀.₂₅Ga₁.₂₅O₃", "face": "(010)", "method": {"program": "dft", "version": "0.2.0 for most permittivities and relaxations of superlattices", "settings": "PAW at 520 eV. Each layer is relaxed in r²SCAN as a strained bulk crystal. Its band edges are those of a dielectric-dependent hybrid, which is PBE0 with its share of exact exchange set once to the inverse of the layer's electronic permittivity in r²SCAN. r²SCAN adds the shifts from a finer k-mesh and from spin–orbit coupling. The potentials at the atoms of an r²SCAN superlattice line up the two layers, whose middles are held while the interfaces relax, and the barriers are the mean of its two interfaces'."}, "check_against_measurements": {"summary": "The barrier for electrons was compared with 10 measured junctions of β-(Al,Ga)₂O₃ on β-Ga₂O₃ (Bhuiyan et al., 2020, 2021 and 2023; Wakabayashi et al., 2018), each a valence offset from photoemission plus measured gaps, with up to 52% Al, which was rounded to eighths. Its mean error was 0.07 eV in a value and 0.12 eV in a change between two junctions, but nine of the ten come from one laboratory and are uncertain by 0.15 to 0.2 eV, and four are on (100), which isn't offered here since its calculated value depends by up to 0.2 eV on where the alloy's cell is cut. The barrier for holes, on which the type of alignment rests, failed its check, and the face's effect, alloys with In or more Al, other substrates and the gaps are unchecked.", "properties": {"barrier for electrons": {"bar": "met", "least_change_taken_as_resolved": "0.2 eV"}}, "failed": {"barrier for holes": "an error in a change of 0.133 eV, against a bar of 0.06 and 0.125 for predicting no change"}}, "warnings": "An alloy is one small ordered cell, the interfaces are undoped, and the atoms don't vibrate. Whether a layer could be grown, or would relax its strain, separate or take another structure, is untested.", "definitions": "The barrier for electrons is the second layer's conduction edge less the first's, and that for holes is the first's valence edge less the second's. Of the four methods, the last is the result, and the only one that the check against measurements speaks of. The substrate only sets the lattice in the plane. Strain is positive under tension, against a lattice that in an alloy is interpolated linearly between calculated ones.", "barriers_from_the_first_layer_into_the_second_eV": {"r²SCAN": {"electrons": 0.019, "holes": -0.099}, "HSE06": {"electrons": -0.012, "holes": -0.103}, "dielectric-dependent hybrid": {"electrons": 0.008, "holes": -0.064}, "that hybrid with spin–orbit coupling": {"electrons": 0.009, "holes": -0.064}}, "calculated_alignment": "between straddling and staggered, as one barrier is under 0.1 eV", "layers": [{"material": "β-Al₀.₂₅Ga₁.₇₅O₃", "is_an_ordered_model_of_an_alloy": true, "strains_along_the_cell_vectors_in_the_plane_percent": [0.5, 1.03], "principal_strains_in_the_plane_percent": [0.37, 1.36], "strain_along_the_growth_percent": -0.71, "mean_bonds_A": {"Al–O": 1.948, "Ga–O": 2.0, "Ga–O in tetrahedra": 1.848}, "electronic_permittivity_r2scan": 3.68, "share_of_exact_exchange": 0.272, "orbitals_of_the_edges_r2scan": {"valence": {"O 2p": 0.985, "Ga 4p": 0.006, "Ga 3d": 0.006}, "conduction": {"O 2s": 0.311, "O 2p": 0.026, "Al 3s": 0.039, "Ga 4s": 0.607, "Ga 4p": 0.016}}, "gap_eV": {"r²SCAN": 3.106, "HSE06": 4.243, "dielectric-dependent hybrid": 5.19, "that hybrid with spin–orbit coupling": 5.19}, "structure_before_relaxing_A": {"symbols": ["O", "O", "O", "O", "O", "O", "O", "O", "O", "O", "O", "O", "Al", "Ga", "Ga", "Ga", "Ga", "Ga", "Ga", "Ga"], "cell": [[5.814, 0.0, 0.0], [-2.852713, 11.989287, 0.0], [0.0, 0.0, 3.007438]], "positions": [[0.168842, 1.978232, 0.0], [2.779763, 2.074147, 0.0], [0.079252, 5.946686, 0.0], [2.882035, 6.042601, 0.0], [0.181524, 9.91514, 0.0], [2.792444, 10.011055, 0.0], [4.308391, 0.047957, 1.503719], [1.607881, 3.920497, 1.503719], [4.218801, 4.016411, 1.503719], [-1.257514, 7.972876, 1.503719], [1.353406, 8.06879, 1.503719], [-1.347104, 11.94133, 1.503719], [3.018482, 4.076358, 0.0], [-0.057195, 7.912929, 0.0], [1.369162, 1.918286, 1.503719], [1.592125, 10.071001, 1.503719], [4.365386, 1.079036, 0.0], [-1.404099, 10.910251, 0.0], [0.022258, 4.915608, 1.503719], [2.939029, 7.073679, 1.503719]]}, "structure_after_relaxing_A": {"symbols": ["O", "O", "O", "O", "O", "O", "O", "O", "O", "O", "O", "O", "Al", "Ga", "Ga", "Ga", "Ga", "Ga", "Ga", "Ga"], "cell": [[5.814, 0.0, 0.0], [-2.852713, 11.989287, 0.0], [0.0, 0.0, 3.001495]], "positions": [[0.173792, 2.0007, 0.0], [2.812469, 2.148688, 0.0], [0.067488, 5.928593, -0.0], [2.879716, 5.963083, -0.0], [0.173205, 9.900758, -0.0], [2.801473, 10.039287, 0.0], [4.314963, 0.056078, 1.500747], [1.637719, 3.936056, 1.500747], [4.162633, 4.053582, 1.500747], [-1.277658, 7.928527, 1.500747], [1.363564, 8.056298, 1.500747], [-1.337484, 11.97681, 1.500747], [2.999704, 4.092792, -0.0], [-0.050996, 7.87016, 0.0], [1.402929, 1.933217, 1.500747], [1.580444, 10.084271, 1.500747], [4.375231, 1.112037, 0.0], [-1.399164, 10.917848, 0.0], [0.001418, 4.870738, 1.500747], [2.931421, 7.023348, 1.500747]]}}, {"material": "β-Al₀.₅In₀.₂₅Ga₁.₂₅O₃", "is_an_ordered_model_of_an_alloy": true, "strains_along_the_cell_vectors_in_the_plane_percent": [0.0, 0.0], "principal_strains_in_the_plane_percent": [0.0, 0.0], "strain_along_the_growth_percent": -0.26, "mean_bonds_A": {"In–O": 2.133, "Ga–O": 1.997, "Al–O": 1.956, "Ga–O in tetrahedra": 1.845}, "electronic_permittivity_r2scan": 3.59, "share_of_exact_exchange": 0.278, "orbitals_of_the_edges_r2scan": {"valence": {"O 2p": 0.983, "Ga 3d": 0.01}, "conduction": {"O 2s": 0.294, "O 2p": 0.065, "In 5s": 0.135, "Ga 4s": 0.416, "Ga 4p": 0.007, "Al 3s": 0.076}}, "gap_eV": {"r²SCAN": 3.026, "HSE06": 4.128, "dielectric-dependent hybrid": 5.133, "that hybrid with spin–orbit coupling": 5.135}, "structure_before_relaxing_A": {"symbols": ["O", "O", "O", "O", "O", "O", "O", "O", "O", "O", "O", "O", "In", "Ga", "Al", "Al", "Ga", "Ga", "Ga", "Ga"], "cell": [[5.814, 0.0, 0.0], [-2.852713, 11.989287, 0.0], [0.0, 0.0, 3.054]], "positions": [[0.168842, 1.978232, 0.0], [2.779763, 2.074147, 0.0], [0.079252, 5.946686, 0.0], [2.882035, 6.042601, 0.0], [0.181524, 9.91514, 0.0], [2.792444, 10.011055, 0.0], [4.308391, 0.047957, 1.527], [1.607881, 3.920497, 1.527], [4.218801, 4.016411, 1.527], [-1.257514, 7.972876, 1.527], [1.353406, 8.06879, 1.527], [-1.347104, 11.94133, 1.527], [3.018482, 4.076358, 0.0], [-0.057195, 7.912929, 0.0], [1.369162, 1.918286, 1.527], [1.592125, 10.071001, 1.527], [4.365386, 1.079036, 0.0], [-1.404099, 10.910251, 0.0], [0.022258, 4.915608, 1.527], [2.939029, 7.073679, 1.527]]}, "structure_after_relaxing_A": {"symbols": ["O", "O", "O", "O", "O", "O", "O", "O", "O", "O", "O", "O", "In", "Ga", "Al", "Al", "Ga", "Ga", "Ga", "Ga"], "cell": [[5.814, 0.0, 0.0], [-2.852713, 11.989287, 0.0], [0.0, 0.0, 3.045912]], "positions": [[0.172324, 1.80546, 0.0], [2.689821, 1.903911, 0.0], [0.147799, 6.020946, 0.0], [2.925461, 6.211402, 0.0], [0.210551, 9.965958, 0.0], [2.737432, 10.048423, 0.0], [4.296041, -0.041287, 1.522956], [1.470456, 3.772472, 1.522956], [4.379164, 3.9762, 1.522956], [-1.200866, 8.04563, 1.522956], [1.384068, 8.200569, 1.522956], [-1.391651, 11.920697, 1.522956], [2.981441, 4.074478, 0.0], [-0.000497, 7.982445, 0.0], [1.304822, 1.783593, 1.522956], [1.573304, 10.115586, 1.522956], [4.331467, 0.992159, 0.0], [-1.431858, 10.891404, 0.0], [0.059233, 4.983225, 1.522956], [2.974358, 7.239599, 1.522956]]}}], "superlattice": {"thicknesses_A": {"β-Al₀.₂₅Ga₁.₇₅O₃": 10.5, "β-Al₀.₅In₀.₂₅Ga₁.₂₅O₃": 10.7}, "atoms_held": [2, 5, 9, 12, 16, 19, 22, 25, 29, 32, 36, 39, 44, 47, 50, 53, 58, 61, 64, 67, 71, 74, 78, 81, 85, 88, 93, 96, 100, 103, 107, 110, 113, 116, 121, 124, 127, 130, 135, 138], "structure_before_relaxing_A": {"symbols": ["O", "O", "O", "O", "O", "O", "O", "O", "O", "O", "O", "O", "O", "O", "O", "O", "O", "O", "O", "O", "O", "O", "O", "O", "O", "O", "O", "O", "O", "O", "O", "O", "O", "O", "O", "O", "O", "O", "O", "O", "O", "O", "Al", "Al", "Al", "Al", "Ga", "Ga", "Ga", "Ga", "Ga", "Ga", "Ga", "Ga", "Ga", "Ga", "Ga", "Ga", "Ga", "Ga", "Ga", "Ga", "Ga", "Ga", "Ga", "Ga", "Ga", "Ga", "Ga", "Ga", "O", "O", "O", "O", "O", "O", "O", "O", "O", "O", "O", "O", "O", "O", "O", "O", "O", "O", "O", "O", "O", "O", "O", "O", "O", "O", "O", "O", "O", "O", "O", "O", "O", "O", "O", "O", "O", "O", "O", "O", "O", "O", "In", "In", "In", "Ga", "Ga", "Ga", "Ga", "Al", "Al", "Al", "Al", "Al", "Al", "Al", "Ga", "Ga", "Ga", "Ga", "Ga", "Ga", "Ga", "Ga", "Ga", "Ga", "Ga", "Ga", "Ga", "Ga"], "cell": [[5.814, 0.0, 0.0], [-2.852713, 11.989287, 0.0], [0.0, 0.0, 21.165924]], "positions": [[0.173792, 2.0007, 0.0], [0.173792, 2.0007, 3.001495], [0.173792, 2.0007, 6.00299], [0.173792, 2.0007, 9.004485], [2.812469, 2.148688, 3.001495], [2.812469, 2.148688, 6.00299], [2.812469, 2.148688, 9.004485], [0.067488, 5.928593, 0.0], [0.067488, 5.928593, 3.001495], [0.067488, 5.928593, 6.00299], [0.067488, 5.928593, 9.004485], [2.879716, 5.963083, 3.001495], [2.879716, 5.963083, 6.00299], [2.879716, 5.963083, 9.004485], [0.173205, 9.900758, 0.0], [0.173205, 9.900758, 3.001495], [0.173205, 9.900758, 6.00299], [0.173205, 9.900758, 9.004485], [2.801473, 10.039287, 3.001495], [2.801473, 10.039287, 6.00299], [2.801473, 10.039287, 9.004485], [4.314963, 0.056078, 1.500747], [4.314963, 0.056078, 4.502242], [4.314963, 0.056078, 7.503737], [1.637719, 3.936056, 1.500747], [1.637719, 3.936056, 4.502242], [1.637719, 3.936056, 7.503737], [1.637719, 3.936056, 10.505232], [4.162633, 4.053582, 1.500747], [4.162633, 4.053582, 4.502242], [4.162633, 4.053582, 7.503737], [-1.277658, 7.928527, 1.500747], [-1.277658, 7.928527, 4.502242], [-1.277658, 7.928527, 7.503737], [-1.277658, 7.928527, 10.505232], [1.363564, 8.056298, 1.500747], [1.363564, 8.056298, 4.502242], [1.363564, 8.056298, 7.503737], [-1.337484, 11.97681, 1.500747], [-1.337484, 11.97681, 4.502242], [-1.337484, 11.97681, 7.503737], [-1.337484, 11.97681, 10.505232], [2.999704, 4.092792, 0.0], [2.999704, 4.092792, 3.001495], [2.999704, 4.092792, 6.00299], [2.999704, 4.092792, 9.004485], [-0.050996, 7.87016, 3.001495], [-0.050996, 7.87016, 6.00299], [-0.050996, 7.87016, 9.004485], [1.402929, 1.933217, 1.500747], [1.402929, 1.933217, 4.502242], [1.402929, 1.933217, 7.503737], [1.580444, 10.084271, 1.500747], [1.580444, 10.084271, 4.502242], [1.580444, 10.084271, 7.503737], [1.580444, 10.084271, 10.505232], [4.375231, 1.112037, 0.0], [4.375231, 1.112037, 3.001495], [4.375231, 1.112037, 6.00299], [4.375231, 1.112037, 9.004485], [-1.399164, 10.917848, 3.001495], [-1.399164, 10.917848, 6.00299], [-1.399164, 10.917848, 9.004485], [0.001418, 4.870738, 1.500747], [0.001418, 4.870738, 4.502242], [0.001418, 4.870738, 7.503737], [2.931421, 7.023348, 1.500747], [2.931421, 7.023348, 4.502242], [2.931421, 7.023348, 7.503737], [2.931421, 7.023348, 10.505232], [0.172324, 1.80546, 12.028188], [0.172324, 1.80546, 15.0741], [0.172324, 1.80546, 18.120012], [2.689821, 1.903911, 12.028188], [2.689821, 1.903911, 15.0741], [2.689821, 1.903911, 18.120012], [2.689821, 1.903911, 0.0], [0.147799, 6.020946, 12.028188], [0.147799, 6.020946, 15.0741], [0.147799, 6.020946, 18.120012], [2.925461, 6.211402, 12.028188], [2.925461, 6.211402, 15.0741], [2.925461, 6.211402, 18.120012], [2.925461, 6.211402, 0.0], [0.210551, 9.965958, 12.028188], [0.210551, 9.965958, 15.0741], [0.210551, 9.965958, 18.120012], [2.737432, 10.048423, 12.028188], [2.737432, 10.048423, 15.0741], [2.737432, 10.048423, 18.120012], [2.737432, 10.048423, 0.0], [1.443328, 11.948, 10.505232], [1.443328, 11.948, 13.551145], [1.443328, 11.948, 16.597056], [1.443328, 11.948, 19.642969], [1.470456, 3.772472, 13.551145], [1.470456, 3.772472, 16.597056], [1.470456, 3.772472, 19.642969], [4.379164, 3.9762, 10.505232], [4.379164, 3.9762, 13.551145], [4.379164, 3.9762, 16.597056], [4.379164, 3.9762, 19.642969], [-1.200866, 8.04563, 13.551145], [-1.200866, 8.04563, 16.597056], [-1.200866, 8.04563, 19.642969], [1.384068, 8.200569, 10.505232], [1.384068, 8.200569, 13.551145], [1.384068, 8.200569, 16.597056], [1.384068, 8.200569, 19.642969], [-1.391651, 11.920697, 13.551145], [-1.391651, 11.920697, 16.597056], [-1.391651, 11.920697, 19.642969], [2.981441, 4.074478, 12.028188], [2.981441, 4.074478, 15.0741], [2.981441, 4.074478, 18.120012], [-0.000497, 7.982445, 12.028188], [-0.000497, 7.982445, 15.0741], [-0.000497, 7.982445, 18.120012], [-0.000497, 7.982445, 0.0], [1.304822, 1.783593, 10.505232], [1.304822, 1.783593, 13.551145], [1.304822, 1.783593, 16.597056], [1.304822, 1.783593, 19.642969], [1.573304, 10.115586, 13.551145], [1.573304, 10.115586, 16.597056], [1.573304, 10.115586, 19.642969], [4.331467, 0.992159, 12.028188], [4.331467, 0.992159, 15.0741], [4.331467, 0.992159, 18.120012], [-1.431858, 10.891404, 12.028188], [-1.431858, 10.891404, 15.0741], [-1.431858, 10.891404, 18.120012], [-1.431858, 10.891404, 0.0], [0.059233, 4.983225, 10.505232], [0.059233, 4.983225, 13.551145], [0.059233, 4.983225, 16.597056], [0.059233, 4.983225, 19.642969], [2.974358, 7.239599, 13.551145], [2.974358, 7.239599, 16.597056], [2.974358, 7.239599, 19.642969]]}, "structure_after_relaxing_A": {"symbols": ["O", "O", "O", "O", "O", "O", "O", "O", "O", "O", "O", "O", "O", "O", "O", "O", "O", "O", "O", "O", "O", "O", "O", "O", "O", "O", "O", "O", "O", "O", "O", "O", "O", "O", "O", "O", "O", "O", "O", "O", "O", "O", "Al", "Al", "Al", "Al", "Ga", "Ga", "Ga", "Ga", "Ga", "Ga", "Ga", "Ga", "Ga", "Ga", "Ga", "Ga", "Ga", "Ga", "Ga", "Ga", "Ga", "Ga", "Ga", "Ga", "Ga", "Ga", "Ga", "Ga", "O", "O", "O", "O", "O", "O", "O", "O", "O", "O", "O", "O", "O", "O", "O", "O", "O", "O", "O", "O", "O", "O", "O", "O", "O", "O", "O", "O", "O", "O", "O", "O", "O", "O", "O", "O", "O", "O", "O", "O", "O", "O", "In", "In", "In", "Ga", "Ga", "Ga", "Ga", "Al", "Al", "Al", "Al", "Al", "Al", "Al", "Ga", "Ga", "Ga", "Ga", "Ga", "Ga", "Ga", "Ga", "Ga", "Ga", "Ga", "Ga", "Ga", "Ga"], "cell": [[5.814, 0.0, 0.0], [-2.852713, 11.989287, 0.0], [0.0, 0.0, 21.165924]], "positions": [[0.192546, 1.891264, -0.082182], [0.177273, 1.984461, 2.980631], [0.173792, 2.0007, 6.00299], [0.20742, 1.905769, 9.066664], [2.807667, 2.143101, 2.989187], [2.812469, 2.148688, 6.00299], [2.787864, 2.105669, 9.040614], [0.092487, 5.981818, 0.013062], [0.0663, 5.93501, 3.000796], [0.067488, 5.928593, 6.00299], [0.092936, 5.979105, 8.979321], [2.871625, 5.96504, 2.993305], [2.879716, 5.963083, 6.00299], [2.876622, 5.975034, 9.028805], [0.186212, 9.923924, -0.06262], [0.172987, 9.898467, 2.992857], [0.173205, 9.900758, 6.00299], [0.176259, 9.916468, 9.001967], [2.795469, 10.043692, 2.986018], [2.801473, 10.039287, 6.00299], [2.804786, 10.030224, 9.025354], [4.310407, 0.051887, 1.483417], [4.314963, 0.056078, 4.502242], [4.32188, 0.06081, 7.507867], [1.622901, 3.922015, 1.487897], [1.637719, 3.936056, 4.502242], [1.631615, 3.928035, 7.501653], [1.555062, 3.831024, 10.382108], [4.155247, 4.059594, 1.524877], [4.162633, 4.053582, 4.502242], [4.163413, 4.051277, 7.474292], [-1.284894, 7.94366, 1.489593], [-1.277658, 7.928527, 4.502242], [-1.28402, 7.933861, 7.499819], [-1.2472, 7.983993, 10.509086], [1.368442, 8.075134, 1.483921], [1.363564, 8.056298, 4.502242], [1.367382, 8.066799, 7.501532], [-1.343863, 11.944545, 1.478481], [-1.337484, 11.97681, 4.502242], [-1.335183, 11.963723, 7.506133], [-1.36028, 11.969449, 10.527397], [2.979524, 4.064784, 0.054824], [2.994645, 4.084592, 3.014259], [2.999704, 4.092792, 6.00299], [2.982689, 4.0649, 8.937931], [-0.05392, 7.883463, 2.996748], [-0.050996, 7.87016, 6.00299], [-0.044642, 7.915106, 8.99159], [1.383593, 1.895927, 1.457323], [1.402929, 1.933217, 4.502242], [1.390782, 1.906196, 7.527372], [1.593412, 10.094636, 1.462521], [1.580444, 10.084271, 4.502242], [1.586062, 10.096234, 7.512291], [1.594347, 10.099484, 10.546714], [4.358196, 1.072707, -0.048087], [4.370703, 1.103447, 2.989481], [4.375231, 1.112037, 6.00299], [4.369704, 1.102239, 9.024983], [-1.399403, 10.914594, 2.996734], [-1.399164, 10.917848, 6.00299], [-1.401668, 10.922808, 9.021107], [-0.006726, 4.886713, 1.494849], [0.001418, 4.870738, 4.502242], [-0.002873, 4.88199, 7.504992], [2.928694, 7.021049, 1.486082], [2.931421, 7.023348, 4.502242], [2.927701, 7.023561, 7.507596], [2.950989, 7.114887, 10.486206], [0.190781, 1.871179, 12.035441], [0.172324, 1.80546, 15.0741], [0.174546, 1.851934, 18.120737], [2.706928, 1.931623, 12.031064], [2.689821, 1.903911, 15.0741], [2.701175, 1.922429, 18.116958], [2.784676, 2.098789, -0.05565], [0.099543, 5.952905, 11.999363], [0.147799, 6.020946, 15.0741], [0.102197, 5.963266, 18.155929], [2.900333, 6.187194, 12.061632], [2.925461, 6.211402, 15.0741], [2.898371, 6.187999, 18.092629], [2.869958, 5.981132, -0.041468], [0.193253, 9.941246, 12.070774], [0.210551, 9.965958, 15.0741], [0.203426, 9.95042, 18.132462], [2.775837, 10.046891, 12.104038], [2.737432, 10.048423, 15.0741], [2.736124, 10.066135, 18.108877], [2.767254, 10.048917, -0.094576], [1.452667, 12.016422, 10.514204], [1.446035, 11.954366, 13.548093], [1.443328, 11.948, 16.597056], [1.441538, 11.959405, 19.640111], [1.490149, 3.778138, 13.53575], [1.470456, 3.772472, 16.597056], [1.547103, 3.826343, 19.763863], [4.261622, 4.017915, 10.292167], [4.374886, 3.958653, 13.528785], [4.379164, 3.9762, 16.597056], [4.251769, 4.024895, 19.855131], [-1.19699, 8.021984, 13.552035], [-1.200866, 8.04563, 16.597056], [-1.242742, 7.976974, 19.644116], [1.364011, 8.102067, 10.514551], [1.376016, 8.188771, 13.554332], [1.384068, 8.200569, 16.597056], [1.380175, 8.15147, 19.634958], [-1.383116, 11.947458, 13.563615], [-1.391651, 11.920697, 16.597056], [-1.360907, 11.972847, 19.628432], [3.010701, 4.087722, 11.966137], [2.981441, 4.074478, 15.0741], [3.006285, 4.080405, 18.172334], [-0.021992, 7.930363, 12.018587], [-0.000497, 7.982445, 15.0741], [-0.015883, 7.940925, 18.137219], [-0.041018, 7.919466, -0.004684], [1.36952, 1.855018, 10.540436], [1.319724, 1.81372, 13.567598], [1.304822, 1.783593, 16.597056], [1.358804, 1.850986, 19.616169], [1.565904, 10.107896, 13.569929], [1.573304, 10.115586, 16.597056], [1.563233, 10.095311, 19.610113], [4.360124, 1.029711, 12.049748], [4.331467, 0.992159, 15.0741], [4.346703, 0.996602, 18.116386], [-1.411381, 10.918864, 12.046314], [-1.431858, 10.891404, 15.0741], [-1.427719, 10.899294, 18.125962], [-1.416801, 10.90715, -0.042494], [0.03297, 4.911329, 10.463761], [0.061665, 4.966243, 13.553644], [0.059233, 4.983225, 16.597056], [0.027544, 4.914349, 19.692105], [2.969283, 7.2396, 13.557179], [2.974358, 7.239599, 16.597056], [2.943704, 7.126159, 19.667259]]}}, "run_times": ["r²SCAN relaxation of a strained layer in the DFT code, 2 runs (20 atoms): 38 to 45 s each on 16 vCPUs (AMD EPYC, Intel Xeon).", "r²SCAN bands and permittivity of a strained layer in the DFT code, 2 runs (20 atoms): 76 to 126 s each on 16 vCPUs (AMD EPYC).", "r²SCAN, HSE06, dielectric-dependent hybrid and spin–orbit levels of a strained layer in the DFT code, 2 runs (20 atoms): 133 to 173 s each on 16 vCPUs (Intel Xeon).", "r²SCAN relaxation of the superlattice (140 atoms): 143 s on 16 vCPUs (AMD EPYC)."]}